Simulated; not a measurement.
{"formula": "Ga2Ge2O7", "space_group": "P2_1/c", "property": "refractive index and optical absorption", "method": {"name": "r²SCAN by independent particles, moved to HSE06's gap, without excitons, local fields, phonons or spin–orbit coupling", "program": "dft", "known_error": "In our tests on 54 crystals with direct gaps over 1.2 eV, it missed the refractive index measured below the gap by 3% on average, while Abbe numbers were about a quarter too high, and absorption near the edge was often only half the measured."}, "notes": ["The remaining notes are on the crystal's structure and ground state.", "The gap in r²SCAN is typically 20 to 30% too narrow, by our tests."], "caution": "The crystal's structure or ground state is in some doubt; see the notes after the results.", "values": {"refractive_index_at_long_wavelengths": 1.77, "electronic_permittivity": 3.13, "refractive_index_at_589_nm": 1.79, "refractive_index_at_589_nm_by_polarisation": {"at 40° from a": 1.78, "along b": 1.79, "at 27° from c": 1.8}, "birefringence_at_long_wavelengths": 0.022, "birefringence_at_589_nm": 0.023, "abbe_number": 47, "onset_of_direct_absorption_at_1_per_μm_eV": 4.78, "onset_above_band_gap_eV": 0.23, "onset_of_direct_absorption_at_10_per_μm_eV": 5.77, "direct_absorption_at_589_nm_per_μm": 0, "efficiency_of_an_ideal_solar_cell_0.5_μm_thick_by_direct_absorption_percent": 0.0}, "structure": {"cell": {"a": 4.984, "b": 9.688, "c": 5.583, "beta": 103.08}, "sites": [["Ga", "4e", 0.3407, 0.1859, 0.6564], ["Ge", "4e", 0.1577, 0.6033, 0.323], ["O", "2a", 0, 0, 0], ["O", "4e", 0.1005, 0.2186, 0.3253], ["O", "4e", 0.3073, 0.5012, 0.1384], ["O", "4e", 0.42, 0.7096, 0.5006]], "relaxed_in": "r²SCAN", "starting_structure": "a calculated one from the Alexandria database"}, "ground_state": {"method": "r²SCAN", "program": "dft", "energy_above_hull_meV_per_atom": 56, "magnetic_order": "none"}, "notes_on_the_results": {"notes": ["Every transition is moved up by 1.20 eV, which makes the least direct gap 4.55 eV, as in HSE06. That is also its band gap.", "The transition across r²SCAN's least direct gap, at Γ, is weak: its Kane energy 2|p|²/m is 0.06 eV, as a mean over polarisations. The first transition at that point whose mean Kane energy is 1 eV or more lies 0.06 eV higher.", "Some polarisation reaches 1 per μm at 4.63 eV, and at 4.90 eV all of them do, a spread of 0.27 eV. The first polarisation lies at 12° from a and the last along b, 90° apart.", "The onsets share the error of HSE06's gap. In our tests on crystals other than halides to which it gave 4 to 6 eV, HSE06 missed 14 measured band gaps by 0.4 eV on average, nearly always too narrow, and 28 edges of absorption by as much, either way.", "The remaining notes are on the crystal's structure and ground state.", "Another structure of this formula, one built by analogy in space group C2/c, lies 20 meV per atom below the crystal."]}, "run_times": {"this_property": ["HSE06 single point with band energies (22 atoms, 24 k-points, bands at 2 k-points): 27 s on 16 vCPUs (AMD EPYC).", "r²SCAN single point with independent-particle optics, 2 runs (22 atoms, 60 k-points): 16 s (1 k-point for the optics, 33 empty bands) and 6.0 min (60 empty bands) on 4 vCPUs (AMD EPYC).", "Together these used 32 vCPU-minutes."]}}